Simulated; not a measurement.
{"formula": "Cu6Zn3Sn3Se4S8", "space_group": "Cm", "property": "point defect", "of": {"defect": "N on Se's site", "site": ["Se", "2a", 0.2189, 0, 0.4168]}, "method": {"name": "HSE06 supercell at one k-point, with the atoms held where r²SCAN left them after a search in PBEsol, and corrected for its size", "program": "VASP 6.6.1, with our DFT code for the band gap and the permittivities, our DFT code for the step to the valence-band top, and pydefect 0.10.1 for the correction", "known_error": "Only two deep acceptors' levels were checked, which were 0.06 and 0.13 eV deeper than measured. Any check of this hybrid's levels against measurement, here or in the notes, used r²SCAN's step from the supercell's highest filled level to the valence-band top. None was repeated with the hybrid's own step, which is used here. That step is calculated in our DFT code, and is taken to be the same in VASP."}, "notes": ["Only the nearest neighbours are listed, so longer bonds may be left out.", "The remaining notes are on the crystal's structure and ground state.", "r²SCAN puts Cu's and Ag's filled d levels too high, so such a compound's gap is typically 0.6 to 1.1 eV too narrow, and can close."], "caution": "Some of these results are doubtful; see the notes after them.", "structure": {"cell": {"a": 7.799, "b": 7.742, "c": 17.033, "beta": 103.3}, "sites": [["Cu", "4b", 0, 0.2345, 0], ["Cu", "4b", 0.1628, 0.2498, 0.3289], ["Cu", "4b", 0.3354, 0.2361, 0.6698], ["Zn", "2a", 0.1785, 0, 0.8422], ["Zn", "2a", 0.507, 0, 0.5133], ["Zn", "2a", 0.8412, 0, 0.1723], ["Sn", "2a", 0.0023, 0, 0.5086], ["Sn", "2a", 0.3323, 0, 0.1702], ["Sn", "2a", 0.6662, 0, 0.8401], ["Se", "2a", 0.2189, 0, 0.4168], ["Se", "2a", 0.5495, 0, 0.0791], ["Se", "2a", 0.695, 0, 0.4161], ["Se", "2a", 0.8852, 0, 0.7499], ["S", "2a", 0.0335, 0, 0.084], ["S", "2a", 0.3686, 0, 0.7529], ["S", "4b", 0.0493, 0.2551, 0.5973], ["S", "4b", 0.2141, 0.2437, 0.9275], ["S", "4b", 0.3772, 0.2565, 0.2578]], "relaxed_in": "r²SCAN", "starting_structure": "a calculated one from the Materials Project"}, "values": {"host_band_gap_eV": 0.93, "stable_charges": [0, -1], "transition_levels": [{"charges": "0/-1", "above_valence_band_eV": null, "below_conduction_band_eV": null}]}, "ground_state": {"method": "r²SCAN", "program": "our DFT code", "energy_above_hull_meV_per_atom": 18, "magnetic_order": "none"}, "notes_on_the_results": {"notes": ["Charges from +1 to −1 were calculated, in a supercell of 96 atoms whose images lie 11.0 Å apart. There, at one mean-value k-point, away from Γ, VASP relaxed ten defect structures with PBEsol, and then, with r²SCAN, the best at each charge that the defect held. A relaxation stops, often at its first step in the second functional, once it is predicted to gain under 4 meV more in the first or 8 meV in the second, and that gain is counted. One that runs out of steps may have up to 50 meV left. The size correction (after Kumagai and Oba) uses a static permittivity of 10.9 to 12.0 by axis, from our DFT code's perturbation theory with r²SCAN. That functional gives this crystal a direct gap of only 0.19 eV, so the permittivity is a rough one, from a coarse k-mesh that avoids the points of high symmetry. Of three sites it is on the one that is lowest at a charge of −1, by 0.04 and 0.07 eV in PBEsol. Its other charges were started only there, and on another site its levels may differ. Of the four sites that Se has, only three were calculated.", "VASP then ran HSE06 on two of the defect's structures and on the perfect cell, with the atoms held. Those are the states that were stable in r²SCAN or might become so, and the hybrid hasn't tested any other charge. The valence-band top is the perfect cell's highest level, moved by HSE06's own step from its k-point to the true top, and the gap of 0.9 eV is HSE06's by our DFT code. These values leave out spin–orbit coupling, which hardly changes the ground state's gap. The step from the perfect cell's highest filled level to the valence-band top is 0.17 eV, by two HSE06 runs in our DFT code on r²SCAN's structures: the perfect supercell at its one k-point, and the crystal's own cell on a k-mesh. Having only one k-point shifts that level, usually downwards through the exact exchange, and counting the step from it cancels that error.", "A carrier that is widely spread in r²SCAN isn't shown to be localised in the hybrid. In so small a cell its exchange with itself and the size correction then make its level too deep, so that isn't settled. In our tests such acceptors came out 0.15 to 0.35 eV deeper than measured.", "As the Fermi level rises through the gap, the defect's charge goes from 0 to −1. (0/−1) isn't settled, and came out 0.22 eV above the valence-band top and 0.71 eV below the conduction-band bottom. No positive state was found to be stable in the gap.", "Counting from the valence-band top, the study from r²SCAN's energies, in the same gap, has (0/−1) shallow, about 0.05 eV from the valence-band top by a hydrogen-like model.", "At a charge of −1, it has 1 Zn at 1.96 Å, 2 Cu at 1.97 Å and 1 Sn at 2.04 Å, where Se had 2 Cu at 2.42 Å, 1 Zn at 2.46 Å and 1 Sn at 2.55 Å. At a charge of 0, with one unpaired electron and 77% of the atoms' spin on two Cu and one N, it has 2 Cu at 1.97 Å, 1 Zn at 1.97 Å and 1 Sn at 2.05 Å, where Se had 2 Cu at 2.42 Å, 1 Zn at 2.46 Å and 1 Sn at 2.55 Å.", "At a charge of 0, HSE06 leaves a force of 0.9 eV/Å, net of any in the perfect cell, on an atom, so that state might gain up to some tenths of an eV by relaxing.", "The remaining notes are on the crystal's structure and ground state.", "The ground state's band edges weren't searched for again with spin–orbit coupling, so its gap with that may be too wide."]}, "run_times": {"this_property": ["Our DFT code, r²SCAN single point (24 atoms, 24 k-points): 33 s on 4 vCPUs (AMD EPYC).", "Our DFT code, HSE06 single point with band energies, 2 runs (24 atoms, 48 k-points): 6.8 min (bands at 1 k-point) and 8.6 min (bands at 5 k-points) on 32 vCPUs (AMD EPYC).", "Our DFT code, HSE06 single point (24 atoms, 48 k-points): 6.0 min on 32 vCPUs (AMD EPYC).", "Our DFT code, r²SCAN single point with band energies (24 atoms, 48 k-points, bands at 4 k-points): 16 s on 16 vCPUs (AMD EPYC).", "Our DFT code, r²SCAN DFPT permittivity and Born charges with their ground state (24 atoms, 18 k-points): 13 min on 16 vCPUs (AMD EPYC).", "Our DFT code, r²SCAN DFPT Γ-point phonons with their ground state (24 atoms, 18 k-points): 2.9 h on 16 vCPUs (AMD EPYC).", "pydefect, finite-size charge corrections, 10 runs: 2 to 3 s each on 4 vCPUs, summing to 27 s.", "Our DFT code, HSE06 single point of the perfect supercell for the step to the valence-band top (96 atoms, 1 k-point): 79 s on 16 vCPUs (Intel Xeon).", "Our DFT code, HSE06 single point with band edges for the step to the valence-band top (24 atoms, 50 k-points): 4.0 min on 16 vCPUs (Intel Xeon).", "Its runs, timed or not, include those on the perfect crystal, and the semilocal search for the defect's structures."]}}